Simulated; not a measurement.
{"formula": "LiGaO2", "space_group": "R-3m", "property": "infrared spectrum", "method": {"name": "r²SCAN, from the harmonic vibrations at Γ and the Born charges", "program": "dft", "known_error": "In our tests of r²SCAN on 200 measured infrared and Raman lines of 41 crystals, half of the frequencies were within 1.6% and nine in ten within 7%, soft ones worst, but no intensity was compared with a measurement."}, "notes": ["By symmetry, the optical modes are A1g + Eg, seen in Raman spectra alone; and 2A2u + 2Eu, seen in infrared spectra alone.", "Only a few kinds of bond are examined in naming a mode's motion, so it may also stretch others.", "The lines are at their harmonic, transverse frequencies. Stability away from Γ wasn't calculated. Intensities are areas, averaged over directions and for a mole of the formula as it's written. A relative one has the largest as 100, and is null where symmetry forbids the line. Brackets give the direction of the field that is absorbed. Only the main shares of the kinetic energy are given.", "The remaining notes are on the crystal's structure and ground state.", "The measured crystal that matches it was made under high pressure, and may be only metastable at normal pressure.", "A real form can lie above another if it is made at high pressure or temperature. DFT can also misrank two forms, as r²SCAN puts rutile above anatase, and hcp Co above bcc.", "The gap in r²SCAN is typically 20 to 30% too narrow, by our tests."], "structure": {"cell": {"a": 2.908, "c": 14.408}, "sites": [["Li", "3a", 0, 0, 0], ["Ga", "3b", 0, 0, 0.5], ["O", "6c", 0, 0, 0.2415]], "relaxed_in": "r²SCAN", "starting_structure": "a measured one from the Crystallography Open Database"}, "values": {"infrared_active_lines": 4, "strongest_line_cm-1": 337, "its_intensity_km_per_mol": 1604, "total_intensity_km_per_mol": 2534, "highest_polar_longitudinal_frequency_cm-1": 681, "lines": [{"frequency_cm-1": 213, "symmetry": "Eu (⊥ c)", "relative_intensity": 13, "raman_active": false, "kinetic_energy": "Li 93%"}, {"frequency_cm-1": 337, "symmetry": "Eu (⊥ c)", "relative_intensity": 100, "raman_active": false, "kinetic_energy": "O 70%, Ga 29%", "motion": "stretches Ga–O"}, {"frequency_cm-1": 346, "symmetry": "A2u (∥ c)", "relative_intensity": 44, "raman_active": false, "kinetic_energy": "Li 50%, O 45%"}, {"frequency_cm-1": 352, "symmetry": "Eg", "relative_intensity": null, "raman_active": true, "kinetic_energy": "O 100%", "motion": "stretches Ga–O"}, {"frequency_cm-1": 552, "symmetry": "A2u (∥ c)", "relative_intensity": 0, "raman_active": false, "kinetic_energy": "Li 44%, Ga 30%, O 25%"}, {"frequency_cm-1": 593, "symmetry": "A1g", "relative_intensity": null, "raman_active": true, "kinetic_energy": "O 100%"}]}, "ground_state": {"method": "r²SCAN", "program": "dft", "energy_above_hull_meV_per_atom": 38, "magnetic_order": "none"}, "notes_on_the_results": {"notes": ["The Born charges, as means over directions and each element's atoms, are 1.18 for Li, 2.94 for Ga and −2.06 for O. A line's dipole needn't follow from the mean Born charges, since their principal values run from 2.10 to 3.36 for Ga.", "The remaining notes are on the crystal's structure and ground state.", "The crystal lies 38 meV per atom above another structure of this formula, a measured one (COD 1526802) in space group Pna2_1."]}, "run_times": {"this_property": ["r²SCAN DFPT Γ-point phonons, permittivity and Born charges with their ground state (4 atoms, 256 k-points, further k-points of its own for the field's response): 15 s on 4 vCPUs (Intel Xeon)."]}}